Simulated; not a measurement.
{"formula": "BaSrPd2Al4", "space_group": "Amm2", "property": "orbital make-up of the electronic states", "method": {"name": "r²SCAN, with Löwdin's projections of the states", "program": "our DFT code", "known_error": "In our tests on 61 crystals, our DFT code and VASP agreed within 0.05 eV on a centre and 1 point on a share nine times in ten, but another choice of orbitals often changes a share by 10 to 60% of itself, and typically moves a centre by 0.1 eV, or by 0.3 for an early metal's d and 0.7 for a metal's p."}, "notes": ["Our DFT code projects the states on free atoms' orbitals, made orthogonal by Löwdin's method, and our own script averages over energy, so counts and shares are approximate.", "A shell's centre is the mean energy of the middle 80% of its filled states, over all its element's atoms, and its marks are the means around their 10% and 90% points. Its count includes its share of the bonds, so a formally empty shell has one too.", "Energies are from the Fermi level, and states are counted down to −12 eV, or −17 for Ba 5p and Al 3p. A shell may have gaps between its marks, so its centre is a mean and needn't be a level. Weight in a distant band can pull a mark far out, and the centre too.", "Densities of states are of both spins, and are converged to about 5%, except beside narrow peaks and in dips. Those at the Fermi level are averaged over about 0.1 eV, so beside a steep edge they take in its tail.", "The rest of the states lies in shells that aren't named, such as most elements' outer s, or in no orbital, as between the atoms. Most metals' empty p shells aren't projected on, so their neighbours' counts and shares take in part of that weight.", "The empty d shells of Ba and Sr are projected on for the shares, and not for the counts.", "The d shells of Ba and Sr are wide enough to take in part of the neighbours' states, so their weight at the Fermi level can be too high.", "These states are calculated without spin–orbit coupling, which would split Ba 5p."], "structure": {"cell": {"a": 7.477, "b": 4.272, "c": 11.854}, "sites": [["Ba", "2a", 0, 0, 0], ["Sr", "2b", 0.5, 0, 0.0837], ["Pd", "2a", 0, 0, 0.2661], ["Pd", "2b", 0.5, 0, 0.8177], ["Al", "4c", 0.1904, 0, 0.7281], ["Al", "4c", 0.316, 0, 0.3528]], "relaxed_in": "r²SCAN", "starting_structure": "a calculated one from the Open Quantum Materials Database"}, "values": {"filled_shells": {"Ba 5p": {"electrons_per_atom": 6.0, "centre_eV": -13.78, "lower_mark_eV": -13.9, "upper_mark_eV": -13.1}, "Pd 4d": {"electrons_per_atom": 9.4, "centre_eV": -3.8, "lower_mark_eV": -5.1, "upper_mark_eV": -2.6}, "Al 3p": {"electrons_per_atom": 2.5, "centre_eV": -2.56, "lower_mark_eV": -6.3, "upper_mark_eV": -0.4}}, "states_at_the_fermi_level_per_eV_per_atom": 0.42, "mean_states_per_eV_per_atom_in_ranges_from_the_fermi_level": {"−1.5 to 0 eV": 0.51, "−0.3 to 0 eV": 0.46, "0 to 0.3 eV": 0.43, "0 to 1.5 eV": 0.38}, "shares_at_the_fermi_level_percent": {"Al 3p": 50, "Ba 5d": 16, "Sr 4d": 13, "Pd 4d": 9, "the rest": 12}, "states_at_the_fermi_level_per_eV_per_atom_of_its_element": {"Ba 5d": 0.56, "Sr 4d": 0.44, "Pd 4d": 0.15, "Al 3p": 0.42}}, "ground_state": {"method": "r²SCAN", "program": "our DFT code", "energy_above_hull_meV_per_atom": 10, "magnetic_order": "none"}, "notes_on_the_results": {"notes": ["Within 1.5 eV of the Fermi level the density of states, per eV and atom and averaged over about 0.1 eV, is highest (0.63) at −0.85 eV. It stays above half of that from −2.08 to +1.03 eV, which reaches beyond those 1.5 eV. Within 1.5 eV of the Fermi level it is lowest (0.28) at +1.15 eV."]}, "run_times": {"this_property": ["Our DFT code, r²SCAN single point with density of states, 2 runs (8 atoms, 405 k-points, 2,304-point k-mesh for the density of states): 36 to 37 s each on 16 vCPUs (AMD EPYC).", "Of these, the runs added for the analysis of the shells (methods run: r²SCAN) used 9.6 vCPU-minutes.", "Of these, the runs added for the analysis of the Fermi level (methods run: r²SCAN) used 9.9 vCPU-minutes.", "A calculation may also rest on runs that weren't added for it."]}}